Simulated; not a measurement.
{"material": "amorphous Y₂O₃ on GaSb", "family": "amorphous insulators on silicon, germanium and other cubic channels", "design": {"channel": "GaSb", "host": "Y", "guest": "Y", "share": 0.4, "nitrogen": 0}, "what": "one periodic stack of amorphous Y₂O₃ and GaSb(001), with two interfaces", "formula": "Ga48Y60O102Sb40", "method": "A stack is periodic, with two abrupt interfaces on GaSb(001), and has no native oxide, interlayer, hydrogen or fixed charge. Both of the channel's faces end in Ga. The insulator has just enough extra anions to take the electrons of the faces' cut bonds. The insulator was melted and quenched between the faces by the learned potential PET-MAD, with every mass set to 25 u, under restraints that keep the channel whole, its back bonds free of anions, the anions apart and the film unpolarised. Then r²SCAN relaxed it for up to about eight steps at one k-point, with the channel's inner planes held, and lined up the two sides by the potentials at their atoms. The insulator's edges are medians over 6 cells of the glass alone, which PET-MAD quenched and r²SCAN relaxed. They are from PBE0 with 1/ε∞ of exact exchange, in one snapshot of PET-MAD's zero-point and 300 K vibrations. The channel's edges are HSE06's at r²SCAN's lattice, with the valence edge raised as spin–orbit coupling raises r²SCAN's. The code is our DFT code, but for the channel's lattice and spin–orbit shift and the glass's ε∞, which are VASP's.", "check_against_measurements": {"summary": "This method failed its check, against internal photoemission from one group on 12 channels and photoemission from seven groups on silicon. Between channels, a change in the insulator's conduction edge over the channel's valence edge was 0.68 eV off (root mean square), where 0.5 was allowed and predicting no change gives 0.70. A change of insulator was 0.69 eV off for electrons, against 0.64, and 0.87 for holes, against 0.92. Without silica, both were about twice as far off as predicting no change. Against internal photoemission, the conduction edges of insulators other than silica lay 0.5 eV too low on silicon, on average, and 0.5 eV too high on germanium. Barriers for holes were 0.7 eV too high on average, and Al₂O₃'s and HfO₂'s on silicon 0.9 to 2.3 eV too high. Nine of the alloy channels weren't compared, SiGe among them. The channel's gap, which the barrier for electrons subtracts, is unchecked, as are the density, the permittivity and the bonds.", "properties": {}}, "caveats": ["The potential feels no long-range field, and it sets where the ions near the interface end up, and so the interface's dipole. Melting eight pairs again in r²SCAN moved their mean barriers by up to 0.7 eV, and the standard errors leave that out.", "A stack has a gap if r²SCAN gives it over 0.3 eV at its one k-point. The others are averaged in, and the mean is unsound if they are the majority.", "By our own rule, a cell is partly crystallised if its cations' strongest Bragg peak is over half a perfect crystal's. Glassy ones have 0.15 to 0.4 of it, and some lie between.", "The hybrid's gaps of these glasses can miss those of real films by about 2 eV either way. Silica's is 9.9 eV against a measured 8.9 (Afanas'ev and Stesmans, 2000)."], "this_stack": {"electron_barrier_ev": 1.885, "hole_barrier_ev": 3.062, "r2scan_gap_at_one_k_point_ev": 1.108}, "mean_of_all_stacks": {"electron_barrier_ev": 1.888, "hole_barrier_ev": 3.059, "percent_with_a_gap": 90.0}, "partly_crystallised": false, "strongest_bragg_peak_of_the_cations": 0.272, "mean_atom_of_the_channel_faces": {"bonds_to_insulator_anions": 2.0, "bonds_to_insulator_cations": 0.0, "bonds_along_the_face": 0.0, "share_with_under_four_bonds": 0.0}, "largest_force_left_ev_angstrom": 0.108, "quench_ps": 14.1, "structure_from_learned_potential": {"lattice_angstrom": [[12.272, 0.0, 0.0], [0.0, 12.272, 0.0], [0.0, 0.0, 33.436]], "sites_fractional": [["Ga", 0.0272, 0.0435, 0.4658], ["Ga", 0.2329, 0.2439, 0.4678], ["Ga", 0.0192, 0.5323, 0.4582], ["Ga", 0.2267, 0.7119, 0.4622], ["Ga", 0.5415, 0.0453, 0.4666], ["Ga", 0.727, 0.2426, 0.4633], ["Ga", 0.5342, 0.5463, 0.4552], ["Ga", 0.7345, 0.7497, 0.456], ["Sb", 0.1318, 0.3836, 0.4158], ["Sb", 0.3743, 0.1277, 0.4207], ["Sb", 0.1332, 0.885, 0.4209], ["Sb", 0.3751, 0.6311, 0.4105], ["Sb", 0.6331, 0.3866, 0.4138], ["Sb", 0.873, 0.1294, 0.4163], ["Sb", 0.6245, 0.8928, 0.4131], ["Sb", 0.8759, 0.6341, 0.4123], ["Ga", 0.0007, 0.2545, 0.3696], ["Ga", 0.2556, 0.0024, 0.3701], ["Ga", 0.0072, 0.7616, 0.3694], ["Ga", 0.2541, 0.5009, 0.3662], ["Ga", 0.4997, 0.254, 0.3707], ["Ga", 0.7565, 0.0044, 0.3667], ["Ga", 0.5027, 0.7594, 0.3671], ["Ga", 0.7553, 0.5036, 0.3663], ["Sb", 0.125, 0.125, 0.3211], ["Sb", 0.375, 0.375, 0.3211], ["Sb", 0.125, 0.625, 0.3211], ["Sb", 0.375, 0.875, 0.3211], ["Sb", 0.625, 0.125, 0.3211], ["Sb", 0.875, 0.375, 0.3211], ["Sb", 0.625, 0.625, 0.3211], ["Sb", 0.875, 0.875, 0.3211], ["Ga", 0.0, 0.0, 0.2753], ["Ga", 0.25, 0.25, 0.2753], ["Ga", 0.0, 0.5, 0.2753], ["Ga", 0.25, 0.75, 0.2753], ["Ga", 0.5, 0.0, 0.2753], ["Ga", 0.75, 0.25, 0.2753], ["Ga", 0.5, 0.5, 0.2753], ["Ga", 0.75, 0.75, 0.2753], ["Sb", 0.125, 0.375, 0.2294], ["Sb", 0.375, 0.125, 0.2294], ["Sb", 0.125, 0.875, 0.2294], ["Sb", 0.375, 0.625, 0.2294], ["Sb", 0.625, 0.375, 0.2294], ["Sb", 0.875, 0.125, 0.2294], ["Sb", 0.625, 0.875, 0.2294], ["Sb", 0.875, 0.625, 0.2294], ["Ga", 0.0, 0.25, 0.1835], ["Ga", 0.25, 0.0, 0.1835], ["Ga", 0.0, 0.75, 0.1835], ["Ga", 0.25, 0.5, 0.1835], ["Ga", 0.5, 0.25, 0.1835], ["Ga", 0.75, 0.0, 0.1835], ["Ga", 0.5, 0.75, 0.1835], ["Ga", 0.75, 0.5, 0.1835], ["Sb", 0.125, 0.125, 0.1376], ["Sb", 0.375, 0.375, 0.1376], ["Sb", 0.125, 0.625, 0.1376], ["Sb", 0.375, 0.875, 0.1376], ["Sb", 0.625, 0.125, 0.1376], ["Sb", 0.875, 0.375, 0.1376], ["Sb", 0.625, 0.625, 0.1376], ["Sb", 0.875, 0.875, 0.1376], ["Ga", 0.0003, 0.9976, 0.0912], ["Ga", 0.2562, 0.2474, 0.0904], ["Ga", 0.9969, 0.5004, 0.09], ["Ga", 0.2443, 0.7593, 0.092], ["Ga", 0.4974, 0.9983, 0.0907], ["Ga", 0.7496, 0.2521, 0.0906], ["Ga", 0.5032, 0.4941, 0.0913], ["Ga", 0.7514, 0.7503, 0.0907], ["Sb", 0.1377, 0.3824, 0.0459], ["Sb", 0.3767, 0.1185, 0.0417], ["Sb", 0.1229, 0.8807, 0.0419], ["Sb", 0.3818, 0.6367, 0.0515], ["Sb", 0.6245, 0.3697, 0.0414], ["Sb", 0.8793, 0.1273, 0.0456], ["Sb", 0.6248, 0.8758, 0.0434], ["Sb", 0.8658, 0.622, 0.0425], ["Ga", 0.0325, 0.2362, 0.0044], ["Ga", 0.2217, 0.0286, 0.9933], ["Ga", 0.018, 0.7255, 0.0012], ["Ga", 0.2444, 0.5424, 0.0051], ["Ga", 0.5226, 0.2198, 0.9945], ["Ga", 0.7329, 0.0226, 0.0006], ["Ga", 0.5222, 0.7209, 0.0004], ["Ga", 0.7147, 0.5252, 0.9944], ["Y", 0.2905, 0.4702, 0.8329], ["Y", 0.0466, 0.1622, 0.9146], ["Y", 0.4515, 0.0411, 0.7015], ["Y", 0.388, 0.4926, 0.7318], ["Y", 0.4398, 0.9192, 0.9304], ["O", 0.0967, 0.0963, 0.6726], ["O", 0.9032, 0.3395, 0.8024], ["O", 0.6121, 0.4385, 0.7317], ["O", 0.0914, 0.0425, 0.7562], ["Y", 0.5561, 0.7989, 0.7558], ["O", 0.9002, 0.8775, 0.5762], ["O", 0.1245, 0.6215, 0.9884], ["O", 0.4327, 0.2039, 0.5746], ["Y", 0.0444, 0.9936, 0.5755], ["Y", 0.1164, 0.6664, 0.7545], ["O", 0.6764, 0.2387, 0.8928], ["O", 0.5309, 0.2127, 0.7018], ["O", 0.4618, 0.7524, 0.9504], ["Y", 0.0125, 0.7213, 0.8397], ["Y", 0.8237, 0.2214, 0.8442], ["O", 0.0633, 0.9893, 0.9202], ["O", 0.9215, 0.6445, 0.5592], ["Y", 0.4792, 0.234, 0.7737], ["O", 0.2721, 0.3645, 0.6255], ["O", 0.7061, 0.686, 0.738], ["Y", 0.0204, 0.4034, 0.7594], ["O", 0.1446, 0.7726, 0.7031], ["Y", 0.3129, 0.501, 0.5252], ["O", 0.1912, 0.022, 0.8351], ["Y", 0.5102, 0.3181, 0.5284], ["O", 0.5239, 0.7075, 0.8094], ["Y", 0.3431, 0.7405, 0.8238], ["Y", 0.55, 0.5446, 0.8258], ["O", 0.316, 0.6802, 0.5057], ["Y", 0.1997, 0.9168, 0.889], ["O", 0.6069, 0.5543, 0.8871], ["O", 0.1296, 0.3655, 0.5487], ["O", 0.6618, 0.3994, 0.5497], ["O", 0.6647, 0.2304, 0.7996], ["O", 0.0602, 0.5327, 0.7158], ["Y", 0.9045, 0.5394, 0.6747], ["Y", 0.6004, 0.4959, 0.6017], ["Y", 0.284, 0.7678, 0.5621], ["Y", 0.1639, 0.4315, 0.6744], ["O", 0.276, 0.5959, 0.7822], ["O", 0.4065, 0.8843, 0.7879], ["Y", 0.2544, 0.0084, 0.6391], ["O", 0.9207, 0.1346, 0.565], ["Y", 0.9786, 0.2777, 0.5251], ["O", 0.4635, 0.6584, 0.7252], ["O", 0.3107, 0.1412, 0.7668], ["Y", 0.8107, 0.8195, 0.709], ["O", 0.096, 0.9023, 0.6346], ["Y", 0.4636, 0.584, 0.9226], ["O", 0.0485, 0.5326, 0.6341], ["Y", 0.1201, 0.6129, 0.9216], ["O", 0.3153, 0.3047, 0.5097], ["Y", 0.7822, 0.8774, 0.8217], ["O", 0.7735, 0.4779, 0.9473], ["Y", 0.5397, 0.8252, 0.631], ["O", 0.8833, 0.9915, 0.7019], ["Y", 0.49, 0.0001, 0.8331], ["Y", 0.5203, 0.041, 0.5722], ["O", 0.3848, 0.6045, 0.8632], ["O", 0.6798, 0.1073, 0.5705], ["O", 0.5901, 0.5989, 0.9794], ["O", 0.2813, 0.9616, 0.9484], ["Y", 0.8052, 0.306, 0.9369], ["O", 0.4666, 0.4686, 0.4942], ["O", 0.1678, 0.4599, 0.8883], ["O", 0.6979, 0.7725, 0.6595], ["O", 0.7864, 0.2285, 0.7261], ["O", 0.6575, 0.954, 0.8562], ["O", 0.2263, 0.5955, 0.5767], ["O", 0.7785, 0.8128, 0.5045], ["Y", 0.7423, 0.3726, 0.7702], ["Y", 0.2539, 0.2526, 0.5722], ["O", 0.7126, 0.8994, 0.7613], ["Y", 0.0189, 0.4236, 0.8523], ["Y", 0.7852, 0.548, 0.882], ["O", 0.9576, 0.4657, 0.5011], ["O", 0.4917, 0.8634, 0.6968], ["Y", 0.281, 0.3526, 0.9289], ["O", 0.92, 0.716, 0.6617], ["Y", 0.7662, 0.2595, 0.5839], ["O", 0.8234, 0.2592, 0.6459], ["O", 0.1583, 0.7446, 0.8808], ["O", 0.8357, 0.0591, 0.8077], ["O", 0.0244, 0.1844, 0.8474], ["O", 0.4348, 0.416, 0.7937], ["O", 0.5393, 0.0592, 0.7659], ["Y", 0.5968, 0.7773, 0.5323], ["O", 0.377, 0.884, 0.8722], ["O", 0.9761, 0.584, 0.8835], ["Y", 0.7901, 0.9873, 0.5435], ["O", 0.2801, 0.9506, 0.7067], ["O", 0.7254, 0.5041, 0.817], ["O", 0.431, 0.4608, 0.5731], ["O", 0.3021, 0.5228, 0.9539], ["O", 0.2138, 0.2161, 0.8961], ["Y", 0.057, 0.9426, 0.7003], ["O", 0.6892, 0.6328, 0.568], ["O", 0.8634, 0.3753, 0.8817], ["O", 0.6283, 0.6514, 0.4782], ["O", 0.9479, 0.8902, 0.8538], ["Y", 0.3567, 0.5549, 0.6258], ["O", 0.2927, 0.768, 0.6319], ["O", 0.8606, 0.1302, 0.9038], ["O", 0.0517, 0.2996, 0.7068], ["O", 0.6449, 0.133, 0.975], ["O", 0.9348, 0.7592, 0.7599], ["Y", 0.0451, 0.5102, 0.5695], ["O", 0.8573, 0.4796, 0.7356], ["Y", 0.4333, 0.2862, 0.647], ["O", 0.473, 0.4551, 0.6667], ["O", 0.1049, 0.1677, 0.4872], ["O", 0.6704, 0.8716, 0.5817], ["Y", 0.7987, 0.5083, 0.5325], ["O", 0.9877, 0.7541, 0.9482], ["O", 0.4239, 0.1725, 0.8348], ["Y", 0.9225, 0.8974, 0.9218], ["Y", 0.9245, 0.1752, 0.6858], ["Y", 0.8003, 0.7473, 0.6036], ["Y", 0.0115, 0.0331, 0.8153], ["Y", 0.9761, 0.7827, 0.5209], ["Y", 0.2296, 0.1974, 0.8323], ["Y", 0.83, 0.6189, 0.7788], ["O", 0.393, 0.3875, 0.8821], ["Y", 0.6914, 0.0615, 0.91], ["O", 0.7737, 0.9504, 0.9535], ["O", 0.8096, 0.2743, 0.5062], ["Y", 0.4997, 0.2432, 0.8897], ["O", 0.8939, 0.3994, 0.5713], ["O", 0.9674, 0.9694, 0.5083], ["O", 0.4548, 0.9956, 0.6322], ["O", 0.125, 0.8375, 0.5507], ["O", 0.3259, 0.1497, 0.6703], ["O", 0.4433, 0.2739, 0.9521], ["Y", 0.7178, 0.0874, 0.7589], ["O", 0.1988, 0.0865, 0.5845], ["O", 0.1352, 0.146, 0.9791], ["O", 0.4542, 0.8255, 0.5681], ["O", 0.5943, 0.1837, 0.4841], ["O", 0.561, 0.9624, 0.5117], ["Y", 0.2491, 0.9609, 0.7737], ["O", 0.7303, 0.5029, 0.6538], ["O", 0.5111, 0.062, 0.902], ["O", 0.2814, 0.3542, 0.7162], ["O", 0.6057, 0.3134, 0.6214], ["Y", 0.3326, 0.764, 0.6953], ["Y", 0.61, 0.5952, 0.6916], ["Y", 0.6777, 0.3236, 0.6799], ["O", 0.1701, 0.8018, 0.798], ["O", 0.5122, 0.646, 0.6327], ["Y", 0.2027, 0.1877, 0.7162], ["O", 0.1565, 0.3584, 0.8091], ["O", 0.2716, 0.5798, 0.6835], ["O", 0.0953, 0.6498, 0.4825], ["Y", 0.1045, 0.7229, 0.6425], ["O", 0.8221, 0.7047, 0.8392], ["O", 0.9734, 0.2856, 0.9568], ["O", 0.015, 0.5635, 0.8015]]}, "structure_after_r2scan": {"lattice_angstrom": [[12.272, 0.0, 0.0], [0.0, 12.272, 0.0], [0.0, 0.0, 33.436]], "sites_fractional": [["Ga", 0.0292, 0.0231, 0.4662], ["Ga", 0.2257, 0.2311, 0.4672], ["Ga", 0.0159, 0.5252, 0.459], ["Ga", 0.2215, 0.7031, 0.4602], ["Ga", 0.548, 0.033, 0.4667], ["Ga", 0.7238, 0.2408, 0.4594], ["Ga", 0.5273, 0.5325, 0.4527], ["Ga", 0.7271, 0.7373, 0.4556], ["Sb", 0.1304, 0.379, 0.4166], ["Sb", 0.3746, 0.1206, 0.4219], ["Sb", 0.1363, 0.8796, 0.4192], ["Sb", 0.3715, 0.6259, 0.4094], ["Sb", 0.6293, 0.3813, 0.4103], ["Sb", 0.8726, 0.1203, 0.418], ["Sb", 0.6261, 0.887, 0.4123], ["Sb", 0.8729, 0.6274, 0.4126], ["Ga", 0.9976, 0.2509, 0.3706], ["Ga", 0.256, 0.0014, 0.3696], ["Ga", 0.0047, 0.7582, 0.3699], ["Ga", 0.2503, 0.4965, 0.3659], ["Ga", 0.4945, 0.2488, 0.3703], ["Ga", 0.756, 0.0026, 0.3666], ["Ga", 0.4998, 0.7567, 0.3671], ["Ga", 0.7539, 0.5018, 0.3653], ["Sb", 0.125, 0.125, 0.3211], ["Sb", 0.375, 0.375, 0.3211], ["Sb", 0.125, 0.625, 0.3211], ["Sb", 0.375, 0.875, 0.3211], ["Sb", 0.625, 0.125, 0.3211], ["Sb", 0.875, 0.375, 0.3211], ["Sb", 0.625, 0.625, 0.3211], ["Sb", 0.875, 0.875, 0.3211], ["Ga", 0.0, 0.0, 0.2753], ["Ga", 0.25, 0.25, 0.2753], ["Ga", 0.0, 0.5, 0.2753], ["Ga", 0.25, 0.75, 0.2753], ["Ga", 0.5, 0.0, 0.2753], ["Ga", 0.75, 0.25, 0.2753], ["Ga", 0.5, 0.5, 0.2753], ["Ga", 0.75, 0.75, 0.2753], ["Sb", 0.125, 0.375, 0.2294], ["Sb", 0.375, 0.125, 0.2294], ["Sb", 0.125, 0.875, 0.2294], ["Sb", 0.375, 0.625, 0.2294], ["Sb", 0.625, 0.375, 0.2294], ["Sb", 0.875, 0.125, 0.2294], ["Sb", 0.625, 0.875, 0.2294], ["Sb", 0.875, 0.625, 0.2294], ["Ga", 0.0, 0.25, 0.1835], ["Ga", 0.25, 0.0, 0.1835], ["Ga", 0.0, 0.75, 0.1835], ["Ga", 0.25, 0.5, 0.1835], ["Ga", 0.5, 0.25, 0.1835], ["Ga", 0.75, 0.0, 0.1835], ["Ga", 0.5, 0.75, 0.1835], ["Ga", 0.75, 0.5, 0.1835], ["Sb", 0.125, 0.125, 0.1376], ["Sb", 0.375, 0.375, 0.1376], ["Sb", 0.125, 0.625, 0.1376], ["Sb", 0.375, 0.875, 0.1376], ["Sb", 0.625, 0.125, 0.1376], ["Sb", 0.875, 0.375, 0.1376], ["Sb", 0.625, 0.625, 0.1376], ["Sb", 0.875, 0.875, 0.1376], ["Ga", 0.0002, 0.9953, 0.0915], ["Ga", 0.2566, 0.2466, 0.0895], ["Ga", 0.9977, 0.4989, 0.0898], ["Ga", 0.2462, 0.7566, 0.0919], ["Ga", 0.4955, 0.9986, 0.0901], ["Ga", 0.7477, 0.2521, 0.0908], ["Ga", 0.503, 0.4931, 0.0913], ["Ga", 0.7529, 0.7487, 0.0903], ["Sb", 0.1344, 0.3776, 0.0444], ["Sb", 0.3726, 0.1141, 0.0391], ["Sb", 0.1186, 0.8718, 0.0424], ["Sb", 0.3794, 0.6308, 0.0504], ["Sb", 0.6188, 0.365, 0.041], ["Sb", 0.8729, 0.1216, 0.047], ["Sb", 0.622, 0.873, 0.0438], ["Sb", 0.864, 0.6162, 0.0416], ["Ga", 0.0211, 0.2294, 0.0057], ["Ga", 0.2099, 0.0187, 0.9936], ["Ga", 0.0183, 0.7153, 0.9998], ["Ga", 0.2451, 0.5326, 0.0029], ["Ga", 0.5183, 0.2175, 0.9914], ["Ga", 0.728, 0.0196, 0.0005], ["Ga", 0.5225, 0.7171, 0.0008], ["Ga", 0.7114, 0.5163, 0.994], ["Y", 0.2761, 0.4519, 0.8282], ["Y", 0.0279, 0.1454, 0.9177], ["Y", 0.4308, 0.019, 0.7037], ["Y", 0.397, 0.4635, 0.7276], ["Y", 0.4236, 0.91, 0.9313], ["O", 0.0856, 0.0777, 0.6738], ["O", 0.8885, 0.3212, 0.8024], ["O", 0.5986, 0.4211, 0.7304], ["O", 0.0817, 0.0299, 0.7571], ["Y", 0.5422, 0.7783, 0.755], ["O", 0.8836, 0.8572, 0.5762], ["O", 0.126, 0.6133, 0.9861], ["O", 0.4224, 0.181, 0.5725], ["Y", 0.0268, 0.973, 0.575], ["Y", 0.1023, 0.6484, 0.7529], ["O", 0.665, 0.2208, 0.8903], ["O", 0.5201, 0.1905, 0.7022], ["O", 0.4594, 0.7474, 0.9509], ["Y", 0.0028, 0.7039, 0.8385], ["Y", 0.8108, 0.2038, 0.8444], ["O", 0.0482, 0.9723, 0.9203], ["O", 0.9133, 0.6222, 0.5631], ["Y", 0.4699, 0.2078, 0.7722], ["O", 0.2658, 0.3457, 0.6247], ["O", 0.6954, 0.6668, 0.7378], ["Y", 0.0071, 0.3837, 0.7595], ["O", 0.1286, 0.7452, 0.6987], ["Y", 0.3129, 0.482, 0.5217], ["O", 0.1829, 0.01, 0.836], ["Y", 0.5031, 0.298, 0.528], ["O", 0.5115, 0.6924, 0.8105], ["Y", 0.327, 0.7201, 0.8251], ["Y", 0.5367, 0.5284, 0.8253], ["O", 0.3082, 0.6624, 0.5034], ["Y", 0.1847, 0.9006, 0.889], ["O", 0.5942, 0.5322, 0.887], ["O", 0.1084, 0.3289, 0.5518], ["O", 0.6538, 0.3711, 0.551], ["O", 0.6515, 0.2105, 0.7987], ["O", 0.0512, 0.5099, 0.716], ["Y", 0.8987, 0.5195, 0.674], ["Y", 0.5916, 0.4724, 0.6014], ["Y", 0.2739, 0.7419, 0.5614], ["Y", 0.1579, 0.4125, 0.6755], ["O", 0.2606, 0.5863, 0.7834], ["O", 0.3913, 0.8612, 0.7877], ["Y", 0.2389, 0.9893, 0.6383], ["O", 0.8975, 0.1123, 0.5585], ["Y", 0.9661, 0.256, 0.5233], ["O", 0.4572, 0.6365, 0.724], ["O", 0.3177, 0.1072, 0.7583], ["Y", 0.7998, 0.7996, 0.7088], ["O", 0.0779, 0.8915, 0.6356], ["Y", 0.4602, 0.5816, 0.9238], ["O", 0.0438, 0.5132, 0.6344], ["Y", 0.1084, 0.5961, 0.92], ["O", 0.3034, 0.2927, 0.5101], ["Y", 0.7744, 0.8614, 0.8212], ["O", 0.763, 0.4635, 0.9466], ["Y", 0.5241, 0.8045, 0.6306], ["O", 0.8739, 0.9718, 0.7034], ["Y", 0.4809, 0.9731, 0.8323], ["Y", 0.5046, 0.0179, 0.5718], ["O", 0.3768, 0.576, 0.8633], ["O", 0.6653, 0.0826, 0.5734], ["O", 0.5918, 0.5976, 0.9786], ["O", 0.2642, 0.9499, 0.9481], ["Y", 0.7873, 0.2893, 0.9374], ["O", 0.4661, 0.4482, 0.4915], ["O", 0.1551, 0.4414, 0.8884], ["O", 0.6818, 0.7488, 0.66], ["O", 0.7753, 0.2105, 0.7266], ["O", 0.65, 0.9352, 0.8565], ["O", 0.2222, 0.5656, 0.5726], ["O", 0.7706, 0.792, 0.5053], ["Y", 0.7285, 0.3542, 0.7699], ["Y", 0.2423, 0.2307, 0.572], ["O", 0.7035, 0.878, 0.7613], ["Y", 0.0064, 0.4021, 0.8525], ["Y", 0.7742, 0.5285, 0.8811], ["O", 0.9659, 0.4609, 0.5042], ["O", 0.4735, 0.8423, 0.6965], ["Y", 0.2703, 0.3367, 0.9267], ["O", 0.9044, 0.6952, 0.6597], ["Y", 0.7546, 0.2341, 0.5862], ["O", 0.8152, 0.2346, 0.6467], ["O", 0.1529, 0.7246, 0.8786], ["O", 0.8272, 0.0424, 0.8075], ["O", 0.0121, 0.1741, 0.8501], ["O", 0.4262, 0.3982, 0.7925], ["O", 0.5332, 0.0323, 0.766], ["Y", 0.5868, 0.7507, 0.5323], ["O", 0.3635, 0.8663, 0.8732], ["O", 0.9645, 0.5662, 0.8827], ["Y", 0.7673, 0.9624, 0.5437], ["O", 0.2585, 0.9249, 0.7062], ["O", 0.7126, 0.4867, 0.8165], ["O", 0.4269, 0.4402, 0.5706], ["O", 0.3047, 0.5069, 0.9522], ["O", 0.1949, 0.1925, 0.9023], ["Y", 0.05, 0.9212, 0.7016], ["O", 0.6774, 0.6079, 0.5657], ["O", 0.85, 0.3577, 0.8818], ["O", 0.616, 0.6417, 0.4755], ["O", 0.941, 0.8739, 0.8531], ["Y", 0.3453, 0.529, 0.6237], ["O", 0.2774, 0.7382, 0.6299], ["O", 0.8465, 0.1134, 0.9041], ["O", 0.0435, 0.2807, 0.7075], ["O", 0.6458, 0.1338, 0.9735], ["O", 0.9249, 0.7366, 0.757], ["Y", 0.0382, 0.4834, 0.5699], ["O", 0.8456, 0.4603, 0.7351], ["Y", 0.4239, 0.2614, 0.6466], ["O", 0.4713, 0.4317, 0.6635], ["O", 0.1005, 0.1517, 0.4861], ["O", 0.6565, 0.8454, 0.5821], ["Y", 0.7925, 0.4753, 0.5309], ["O", 0.9829, 0.7407, 0.9468], ["O", 0.413, 0.1398, 0.8323], ["Y", 0.9085, 0.8805, 0.9213], ["Y", 0.9162, 0.1541, 0.688], ["Y", 0.7865, 0.7215, 0.6032], ["Y", 0.0039, 0.0233, 0.8166], ["Y", 0.9643, 0.7573, 0.5231], ["Y", 0.2259, 0.1882, 0.8401], ["Y", 0.8187, 0.5997, 0.7783], ["O", 0.3483, 0.3274, 0.8702], ["Y", 0.6804, 0.0448, 0.91], ["O", 0.7646, 0.9396, 0.9547], ["O", 0.8068, 0.3022, 0.4978], ["Y", 0.4892, 0.221, 0.8856], ["O", 0.8844, 0.3719, 0.5708], ["O", 0.9795, 0.9407, 0.5084], ["O", 0.4364, 0.9721, 0.6309], ["O", 0.1064, 0.7977, 0.5616], ["O", 0.3127, 0.1278, 0.6685], ["O", 0.4417, 0.2704, 0.9474], ["Y", 0.7087, 0.0667, 0.7584], ["O", 0.1823, 0.0649, 0.5833], ["O", 0.1175, 0.1318, 0.9814], ["O", 0.4414, 0.8089, 0.5657], ["O", 0.5992, 0.1725, 0.483], ["O", 0.5704, 0.948, 0.5117], ["Y", 0.2373, 0.9437, 0.7745], ["O", 0.7231, 0.4829, 0.6528], ["O", 0.5006, 0.0466, 0.9022], ["O", 0.2809, 0.3294, 0.7146], ["O", 0.5973, 0.2869, 0.6218], ["Y", 0.3157, 0.736, 0.6939], ["Y", 0.6049, 0.5823, 0.689], ["Y", 0.6673, 0.3042, 0.68], ["O", 0.1522, 0.7874, 0.7968], ["O", 0.4999, 0.6253, 0.6302], ["Y", 0.1933, 0.1679, 0.7161], ["O", 0.144, 0.3365, 0.8084], ["O", 0.2728, 0.5509, 0.684], ["O", 0.0854, 0.6516, 0.4795], ["Y", 0.0828, 0.7149, 0.6348], ["O", 0.8128, 0.6883, 0.8382], ["O", 0.9544, 0.2713, 0.9586], ["O", 0.0031, 0.5441, 0.801]]}, "definitions": "The barrier for holes is the channel's valence edge less the insulator's, and that for electrons is the insulator's conduction edge less the channel's. By our own rule, the glass's valence edge passes over one filled level for every 20 anions, which in oxides usually puts it 0.2 to 0.7 eV under the highest, and with nitrogen can put it further. Its conduction edge passes over up to as many empty levels that are spread over fewer than ten atoms.", "run_times": ["r²SCAN and HSE06 on the channel's crystal in our DFT code (8 atoms): 64 s on 16 vCPUs (AMD EPYC).", "melt, quench and vibrations of the glass with PET-MAD, 6 runs (100 atoms): 794 to 1,457 s each on 4 vCPUs (AMD EPYC, Intel Xeon).", "r²SCAN relaxation of the glass in our DFT code, 6 runs (100 atoms): 71 to 793 s each on 16 vCPUs (AMD EPYC, Intel Xeon).", "levels of the glass in our DFT code, once with HSE06 and twice with dielectric-dependent PBE0, 6 runs (100 atoms): 268 to 374 s each on 16 vCPUs (AMD EPYC, Intel Xeon).", "melt and quench of the insulator on the channel with PET-MAD, 10 runs (250 atoms): 678 to 2,025 s each on 16 vCPUs (AMD EPYC, Intel Xeon).", "r²SCAN relaxation of the stack in our DFT code, 10 runs (250 atoms): 273 to 934 s each on 16 vCPUs (AMD EPYC, Intel Xeon)."]}